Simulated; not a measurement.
{"film": "amorphous In–Ga–Zn oxide (In:Ga:Zn = 4:1:1)", "defect": "one H in an oxygen vacancy", "method": "Plane-wave PAW DFT in VASP 6.6.1, with the potentials In_d, Ga_d_GW, Zn, O and H, at 450 eV, in a periodic amorphous cell of about 72 metal atoms, made self-consistent at the one k-point (¼, ¼, ¼). Each run begins with a rough one in PBEsol, which in a charged cell gives a BRMIX warning, as it starts from neutral atoms. Every run is a single point at a structure that r²SCAN relaxed in our DFT code, in a cell that a learned potential had quenched. A defect's structure is a minimum from a search about one site. It needn't be the lowest there, nor its charge the stable one. The cell has one defect for about 100 O, and a uniform background cancels any charge. Its O are matched to the perfect film's by the least movement, which also names any vacant site, and a distance from the defect is from the nearest of that site and its H. r²SCAN and LAK are meta-GGAs, and HSE06 is a screened hybrid. A shift is a core electron's binding energy, as XPS sees it, less its element's mean in the perfect cell. An initial-state shift has no hole, and is that of the depth of r²SCAN's 1s level, for the metals too. A shift with the hole comes from the cost in total energy of taking an electron from one atom's O 1s, In 3d, Ga 2p or Zn 2p shell and out of the cell, while the valence electrons relax, without spin, and the atoms and the other core electrons are held. That cost less the 1s level's depth is set against its mean over eight O, or two atoms of that metal, drawn at random from the perfect cell, and the difference is added to the initial-state shift. A defect's cell is aligned with the perfect one on the levels of the half of the atoms that lie furthest from the defect. The atoms described are any hydroxyl's O, the nearest metal to any H on metal and, where electrons are trapped, the nearby metal or pair of metals whose spheres gain most s electrons in r²SCAN. Beside an H, those must also match the metals that hold the electrons in our DFT code. If that leaves no O or no metal, the most changed one is added, which is that within 4 Å whose 1s level the defect moves most, up or down. In, Ga and Zn count as bonded to O within 2.65, 2.35 and 2.5 Å, and to H within 2.45, 2.2 and 2.25, and H to O within 1.3.", "film's_making": "The film is modelled by 7 cubic, periodic and stoichiometric cells of 174 atoms, with no surface and no hydrogen of their own. A learned potential cooled each from a melt, at 10 K/ps from 1,900 to 700 K, at no pressure. 1 more of this film's cells was dropped for beginning to crystallise. r²SCAN relaxed the cells to zero pressure, though a cube keeps a shear stress of about 1 GPa, and aged them: it put a vacancy (neutral, and +2) or a proton at each O, or a hydride beside each metal atom, relaxed, undid that and relaxed again, and kept any form that was over 0.04 eV lower with no O–O or metal–metal bond. A wider search can still find lower ones. A sputtered or ALD film isn't made so, and its structure may differ.", "known_errors": "An initial-state shift can have the wrong sign beside a defect: in our first 450 or so defects, r²SCAN's hole added 0.4 to 1.0 eV at a hydroxyl, and took 0.3 to 1.0 eV from a metal with trapped electrons, 0.2 ± 0.1 from a hydride's metal and 0.1 ± 0.2 from an O beside a vacancy. Beside a charged defect that was alone, with no free carriers, the shifts would be roughly 0.2 eV higher for each positive charge and lower for each negative one, which can be 100% of them, and that isn't added. The few drawn atoms leave the zero of the shifts with a hole unsure by about 0.04 eV, or 8% of a shift of 0.5 eV. In five defects' cells, a cutoff of 600 eV or four k-points moved r²SCAN's shifts by at most 0.01 eV, or 2% of their mean size. Between gases, such shifts were within about 5% of those of PySCF with all electrons, though each metal had only two or three gases. No larger cell was tried, and no second code has repeated a film.", "lab_check": "Against hydroxyls' measured O 1s shifts in eight crystalline hydroxides and oxyhydroxides, r²SCAN's were 14% (0.16 eV) off on average, mostly too small, which passes our bar of 25%. LAK's and HSE06's were 12% off. In amorphous InGaZnO₄, ZnGa₂O₄ and ZnAl₂O₄, seven separations of O 1s from a metal's line, less the same in that metal's own oxide, were 92% (0.23 eV) off in r²SCAN, which misses that bar, though the sources themselves scatter by 0.1 to 0.3 eV. The shifts of metal–metal bonds in GaSe and InSe had the right sign and were 33% too small, but are too few for a test. No shift at a vacancy or a hydride was checked.", "series": "XPS shifts: single H atoms in oxygen vacancies in amorphous In–Ga–Zn oxide (In:Ga:Zn = 4:1:1)", "cell": {"name": "cell 5, site 165", "atoms_with_no_defect": "In48 Ga12 Zn12 O102", "side_Å": 13.17, "film's_density_g/cm³": 6.37}, "charge": "−1", "hydrogen_is": "H on metal", "metals_about_the_vacant_site_in_the_perfect_film": "In4", "atoms_within_4_Å_of_the_defect_or_described_below,_by_their_numbers_in_this_cell,_xyz_in_Å": "the vacant site: 1.34 -0.67 0.46; H 173: 0.00 0.00 0.00; In 17: 0.43 -1.50 1.54; In 20: 0.93 0.95 -1.13; In 43: 2.25 -2.13 -0.63; O 153: -2.06 0.98 0.90; O 138: 0.45 0.65 2.42; In 34: -2.33 0.57 -1.13; In 30: 2.48 1.11 2.16; O 152: -0.75 1.22 -2.35; O 140: 1.45 -0.92 -2.28; O 146: 3.62 1.03 0.46; O 85: 1.20 2.59 0.31; O 116: -1.59 -2.19 1.06; In 24: -0.62 2.39 1.61; O 156: -1.62 -1.46 -2.15; O 127: 3.13 -0.64 3.03; O 88: 4.17 -2.41 0.52; O 76: 0.62 -2.09 3.52; O 124: 0.76 -3.65 -1.49; O 141: 4.18 -0.72 -1.82; In 7: -3.12 -0.63 1.80; O 102: 2.53 1.84 -2.17; In 21: -2.58 -2.69 -0.82; O 95: -3.73 -0.86 -0.34; In 44: 0.05 -2.30 -3.14; In 26: 5.20 -0.32 -0.09", "about_this_form": ["A wider search in r²SCAN has since found a lower form at this site and charge.", "In r²SCAN this form's highest filled level lies over the conduction edge or within 0.3 eV of it, so in a larger cell the band may take its electrons.", "Its H is bonded as at charge +1, and metals nearby trap the two further electrons. Except in Ga-rich films with no In, such forms nearly always lie over their site's form at +1 in HSE06, even with the Fermi level at the conduction edge."], "atoms": [{"line": "O 1s of atom 153", "is": "the most changed O within 4 Å", "neighbours_(and_how_many_O_each_metal_has)": "In at 2.09 Å (6 O), In at 2.13 Å (6 O), In at 2.13 Å (6 O)", "from_the_defect_Å": 2.45, "in_the_perfect_film": "In at 2.12 Å (6 O), In at 2.23 Å (6 O), In at 2.30 Å (6 O), In at 2.35 Å (6 O)", "moved_from_there_Å": 0.63, "initial-state_shift_in_r²SCAN_eV": -0.71, "of_which_the_change_from_the_perfect_film_eV": -0.71, "shift_with_the_hole_eV": {"r²SCAN": -0.79, "LAK": -0.82, "HSE06": -0.83}}, {"line": "In 3d of atom 20", "is": "the nearest metal to an H on metal", "neighbours": "O at 2.09, 2.10, 2.20 and 2.25 Å; H at 1.75 Å; nearest metal In at 3.18 Å", "from_the_defect_Å": 1.75, "in_the_perfect_film": "O at 2.06, 2.11, 2.14, 2.14 and 2.26 Å; nearest metal In at 3.17 Å", "moved_from_there_Å": 0.23, "initial-state_shift_in_r²SCAN_eV": 0.22, "of_which_the_change_from_the_perfect_film_eV": -0.01, "shift_with_the_hole_eV": {"r²SCAN": -0.02, "LAK": 0.0, "HSE06": -0.04}}, {"line": "In 3d of atom 17", "is": "a metal with a share of the trapped electrons", "neighbours": "O at 2.08, 2.18 and 2.32 Å; H at 2.19 Å; nearest metal In at 2.90 Å", "from_the_defect_Å": 1.64, "in_the_perfect_film": "O at 2.08, 2.12, 2.15, 2.17, 2.35 and 2.39 Å; nearest metal In at 3.07 Å", "moved_from_there_Å": 0.9, "s_electrons_gained_in_r²SCAN": 0.15, "initial-state_shift_in_r²SCAN_eV": 0.42, "of_which_the_change_from_the_perfect_film_eV": 0.56, "shift_with_the_hole_eV": {"r²SCAN": -0.19, "LAK": -0.21, "HSE06": -0.19}}, {"line": "In 3d of atom 43", "is": "a metal with a share of the trapped electrons", "neighbours": "O at 2.15, 2.20, 2.25 and 2.29 Å; nearest metal In at 2.90 Å", "from_the_defect_Å": 2.04, "in_the_perfect_film": "O at 2.13, 2.15, 2.15, 2.16, 2.27 and 2.35 Å; nearest metal In at 3.17 Å", "moved_from_there_Å": 0.25, "s_electrons_gained_in_r²SCAN": 0.12, "initial-state_shift_in_r²SCAN_eV": 0.32, "of_which_the_change_from_the_perfect_film_eV": 0.24, "shift_with_the_hole_eV": {"r²SCAN": -0.23, "LAK": -0.23, "HSE06": -0.25}}], "other_atoms_within_4_Å": {"columns": "the atom (and its neighbours), its distance from the defect in Å, its initial-state shift in r²SCAN, and the change in that from the perfect film, in eV", "rows": ["O 138 (In3Zn) 2.52 0.09 0.30", "In 34 (6 O) 2.66 -0.13 -0.10", "In 30 (4 O, was 6 O) 2.71 -0.02 0.29", "O 152 (In2Ga) 2.75 -0.16 -0.22", "O 140 (In4) 2.76 0.13 0.03", "O 146 (In3) 2.85 0.02 0.30", "O 85 (In3Zn, was In4Zn) 2.87 0.14 -0.11", "O 116 (In4) 2.90 0.19 0.13", "In 24 (6 O) 2.95 -0.27 0.01", "O 156 (In4) 3.06 0.06 -0.17", "O 127 (In3) 3.13 -0.37 0.18", "O 88 (In4, was In3) 3.32 -0.04 -0.14", "O 76 (In3) 3.45 -0.51 0.01", "O 124 (In4) 3.61 0.03 -0.18", "O 141 (In3, was In4) 3.64 -0.49 -0.37", "In 7 (6 O) 3.66 -0.27 -0.42", "O 102 (In4) 3.81 0.30 0.15", "In 21 (6 O) 3.82 -0.27 -0.03", "O 95 (In3Ga) 3.84 0.15 -0.24", "In 44 (6 O) 3.89 0.51 -0.05", "In 26 (6 O, was 5 O) 3.92 0.01 -0.09"]}, "initial-state_shifts_in_r²SCAN_of_the_cell's_101_O": {"mean_change_from_the_perfect_film_of_the_15_within_4_Å_eV": -0.07, "greatest_eV": {"here": 0.83, "at_the_same_sites_in_the_perfect_film": 0.86}, "number_over_+0.8_eV": {"here": 1, "at_the_same_sites_in_the_perfect_film": 1}}, "rough_addition_to_the_shifts_beside_the_defect_if_it_were_alone,_with_no_background_or_free_carriers,_as_a_point_charge_in_the_film's_calculated_static_permittivity_eV": -0.18, "mean_seconds_for_one_hole_on_16_vCPUs,_with_the_last_two_starting_from_r²SCAN's_orbitals": {"the start in PBEsol": 206, "r²SCAN": 328, "LAK": 458, "HSE06": 2322}, "run_times": ["r²SCAN ground state, with core levels and field gradients, in VASP, 2 runs (174 atoms): 428 to 583 s each on 16 vCPUs (AMD EPYC).", "single points with a core hole in r²SCAN, then LAK, then HSE06, in VASP, 4 runs (174 atoms): 2,653 to 4,456 s each on 16 vCPUs (AMD EPYC).", "LAK ground state, with core levels and field gradients, in VASP (174 atoms): 1,238 s on 16 vCPUs (AMD EPYC).", "HSE06 ground state, with core levels and field gradients, in VASP (174 atoms): 2,483 s on 16 vCPUs (AMD EPYC)."]}